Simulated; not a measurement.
{"formula": "AgZn2WO6", "space_group": "C2/m", "property": "orbital make-up of the electronic states", "method": {"name": "r²SCAN, with Löwdin's projections of the states", "program": "our DFT code", "known_error": "In our tests on 61 crystals, our DFT code and VASP agreed within 0.05 eV on a centre and 1 point on a share nine times in ten, but another choice of orbitals often changes a share by 10 to 60% of itself, and typically moves a centre by 0.1 eV, or by 0.3 for an early metal's d and 0.7 for a metal's p."}, "notes": ["Our DFT code projects the states on free atoms' orbitals, made orthogonal by Löwdin's method, and our own script averages over energy, so counts and shares are approximate.", "A shell's centre is the mean energy of the middle 80% of its filled states, over all its element's atoms, and its marks are the means around their 10% and 90% points. Its count includes its share of the bonds, so a formally empty shell has one too.", "What a shell has below the lowest energy that is counted, as in the 2s bands of N, O and F, is left out, so its count can be short.", "In our tests against measurement (in arXiv:1505.05245 and arXiv:2007.11150), r²SCAN put the d states of Zn and Cd 1.6 to 3.2 eV too high.", "Energies are from the valence-band top, and states are counted down to −12 eV, or −17 for Zn 3d. A shell may have gaps between its marks, so its centre is a mean and needn't be a level. Weight in a distant band can pull a mark far out, and the centre too.", "The shares of the highest filled and the lowest empty state are means over any states that are degenerate with them. Those within 0.3 eV can differ, since a flatter band nearby can outweigh that state.", "The rest of the states lies in shells that aren't named, such as most elements' outer s, or in no orbital, as between the atoms. Most metals' empty p shells aren't projected on, so their neighbours' counts and shares take in part of that weight.", "These states are calculated without spin–orbit coupling, which would split W 5d.", "The remaining notes are on the crystal's structure and ground state.", "r²SCAN can choose the wrong magnetic order, or give one to a crystal that really has none."], "caution": "The crystal's structure or ground state is in some doubt; see the notes after the results.", "structure": {"cell": {"a": 10.207, "b": 5.415, "c": 4.979, "beta": 118.1}, "sites": [["Ag", "2a", 0, 0, 0], ["Zn", "4i", 0.2507, 0, 0.8282], ["W", "2d", 0, 0.5, 0.5], ["O", "4i", 0.3371, 0, 0.5687], ["O", "8j", 0.1002, 0.2503, 0.8169]], "relaxed_in": "r²SCAN", "starting_structure": "a calculated one from the Materials Project"}, "values": {"filled_shells": {"Ag 4d": {"electrons_per_atom": 9.4, "centre_eV": -3.38, "lower_mark_eV": -5.7, "upper_mark_eV": -1.7}, "Zn 3d": {"electrons_per_atom": 9.9, "centre_eV": -5.14, "lower_mark_eV": -6.3, "upper_mark_eV": -3.0}, "W 5d": {"electrons_per_atom": 3.1, "centre_eV": -5.11, "lower_mark_eV": -6.9, "upper_mark_eV": -2.5}, "O 2p": {"electrons_per_atom": 5.0, "centre_eV": -3.46, "lower_mark_eV": -6.5, "upper_mark_eV": -1.2}}, "shares_within_0.3_eV_of_the_valence_band_top_percent": {"O 2p": 63, "Ag 4d": 29, "Zn 3d": 2, "W 5d": 2, "the rest": 4}, "shares_within_0.3_eV_of_the_conduction_band_bottom_percent": {"O 2p": 51, "Ag 4d": 40, "W 5d": 4, "Zn 3d": 1, "the rest": 4}, "shares_of_the_highest_filled_state_percent": {"O 2p": 66, "Ag 4d": 29, "Zn 3d": 2, "the rest": 3}, "shares_of_the_lowest_empty_state_percent": {"O 2p": 47, "Ag 4d": 41, "W 5d": 4, "Zn 3d": 1, "the rest": 7}}, "ground_state": {"method": "r²SCAN", "program": "our DFT code", "energy_above_hull_meV_per_atom": 90, "magnetic_order": "antiferromagnetic"}, "notes_on_the_results": {"notes": ["The remaining notes are on the crystal's structure and ground state.", "Learned potentials relaxed some other structures of this formula and put them higher, and DFT didn't calculate them, so one may still be lower.", "Without a U, the gap in r²SCAN of a compound with moments on an open d shell can be several times too narrow."]}, "run_times": {"this_property": ["Our DFT code, r²SCAN single point with density of states (20 atoms, 168 k-points, 858-point k-mesh for the density of states, spin-polarised): 2.5 min on 16 vCPUs (AMD EPYC)."]}}